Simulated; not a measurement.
{"formula": "Pt2SeS", "space_group": "P-4m2", "property": "band gap under pressure", "method": {"name": "r²SCAN, from cells of slightly less and more volume with the shape and atoms relaxed, at 0 K", "program": "dft", "known_error": "In our tests of r²SCAN on nine mostly stiff crystals without moments, the gap's dE/d ln V was on average 1.0 eV from the measured one and its dE/dP 7 meV per GPa, though a soft crystal's error per GPa can be many times that."}, "notes": ["The slopes leave out spin–orbit coupling, which can change them."], "values": {"gap_slope_with_pressure_meV_per_GPa": 19.1, "gap_slope_with_log_volume_eV": -2.31, "least_direct_gap_slope_with_log_volume_eV": -2.31, "hydrostatic_bulk_modulus_GPa": 121}, "structure": {"cell": {"a": 3.58, "c": 6.277}, "sites": [["Pt", "2g", 0, 0.5, 0.26], ["Se", "1a", 0, 0, 0], ["S", "1d", 0, 0, 0.5]], "relaxed_in": "r²SCAN", "starting_structure": "a calculated one, made by putting other elements into a structure from the Materials Project or the Crystallography Open Database and relaxing it with the learned potential PET-OMat"}, "ground_state": {"method": "r²SCAN", "program": "dft", "energy_above_hull_meV_per_atom": 23, "band_gap_eV": 0.53, "band_gap_with_spin_orbit_eV": 0.45, "magnetic_order": "none"}, "notes_on_the_results": {"notes": ["With 2% less and more volume (steps of 0.02 in ln V), and the shape and atoms relaxed, the pressure changes by +2.52 and −2.32 GPa, which is a bulk modulus of 121 GPa. Each 1% of volume changes a by 0.48% and c by 0.03%.", "The r²SCAN gap changes by +46 meV when squeezed and by −47 meV when stretched, so dE/d ln V is −2.31 eV and dE/dP is 19.1 meV per GPa.", "The gap stays direct, so the least direct gap has nearly the same slope.", "The remaining notes are on the crystal's structure and ground state.", "At its size, the gap in r²SCAN is typically 20 to 40% too narrow, by our tests, and can be under half the real one."]}, "run_times": {"this_property": ["r²SCAN relaxation in a fixed cell, 5 runs (4 atoms, 486 k-points): from 8 s (1 step) to 15 s (2 steps) on 4 vCPUs (AMD EPYC), summing to 54 s.", "r²SCAN single point with band energies, 3 runs (4 atoms, 294 k-points, bands at 47 k-points): 10 s each on 4 vCPUs (AMD EPYC), summing to 30 s.", "Together these used 5.6 vCPU-minutes."]}}